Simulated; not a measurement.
{"formula": "SrPd2Ga5", "space_group": "Immm", "property": "relaxed structure and formation energy", "method": {"name": "r²SCAN", "program": "dft", "known_error": "On alloys and other crystals with few anions or none in our tests, it missed measured formation enthalpies by 0.05 eV per atom and volumes by 1.5% on average. Its competing phases and elements may have used any of our builds. Put on one zero, their energies agreed within 0.13 meV per atom in nine of ten, but about one magnetic run in fifty ended in another state."}, "notes": ["A learned potential took the relaxation's first steps, and DFT finished it. No distortion of lower symmetry was looked for, except any that an order of spins or orbitals brings, so the crystal may be unstable against one.", "The hull is built from a list of measured and predicted phases of these elements, in the same method. Most of those were relaxed by a learned potential and then loosely by DFT, which in a few left the potential's cell as it was.", "In our tests the cohesive energies of 22 transition metals missed by 0.4 eV per atom on average, and a compound carries its elements' errors in proportion.", "The states at the Fermi level are averaged over about 0.1 eV.", "A label such as Ga1 counts that element's sites, in the structure's order.", "The formation energy is relative to fcc Sr (ferromagnetic in r²SCAN, unlike the real metal; the moments lower that metal by about 8 meV per Sr atom), fcc Pd (ferromagnetic in r²SCAN, unlike the real metal; the moments lower that metal by about 10 meV per Pd atom) and α-Ga.", "Our list of phases has no other structure of this formula, so none was compared."], "structure": {"cell": {"a": 4.122, "b": 7.212, "c": 10.105}, "sites": [["Sr", "2a", 0, 0, 0], ["Pd", "4j", 0.5, 0, 0.2617], ["Ga", "2d", 0.5, 0, 0.5], ["Ga", "8l", 0, 0.1911, 0.354]], "relaxed_in": "r²SCAN", "before_relaxation": {"source": "a calculated one from the Alexandria database", "space_group": "Immm", "cell": {"a": 4.133, "b": 7.327, "c": 10.219}, "sites": [["Sr", "2a", 0, 0, 0], ["Pd", "4j", 0.5, 0, 0.2606], ["Ga", "2d", 0.5, 0, 0.5], ["Ga", "8l", 0, 0.1922, 0.3554]]}}, "values": {"formation_energy_eV_per_atom": -0.564, "energy_above_hull_meV_per_atom": 37, "cohesive_energy_eV_per_atom": 3.59, "band_gap_eV": 0.0, "states_at_fermi_level_per_eV_per_atom": 0.27, "unenhanced_sommerfeld_coefficient_mJ_per_K2_per_mol_of_atoms": 0.63, "density_g_per_cm3": 7.18, "volume_Å3_per_atom": 18.78, "magnetic_order": "none", "dimensions_of_bonding": 3, "is_polar": false, "nearest_neighbours_Å": {"Pd–Ga": 2.41, "Sr–Pd": 3.35}, "neighbours": {"Sr": "4 Pd at 3.35 Å and 14 Ga (8 at 3.37, 2 at 3.61 and 4 at 3.83 Å)", "Pd": "7 Ga (1 at 2.41, 2 at 2.52 and 4 at 2.65 Å) and 2 Sr at 3.35 Å", "Ga1": "2 Pd at 2.41 Å (180° apart), 8 Ga at 2.89 Å and 2 Sr at 3.61 Å", "Ga2": "3 Pd (1 at 2.52 and 2 at 2.65 Å), 6 Ga at 2.76 to 3.06 Å and 3 Sr (2 at 3.37 and 1 at 3.83 Å)"}, "lowest_mixture_of_other_formulas": [{"formula": "PdGa", "space_group": "P2_13", "share_of_atoms": 0.375, "formation_energy_eV_per_atom": -0.656, "structure_is_from": "the Materials Project"}, {"formula": "SrGa4", "space_group": "I4/mmm", "share_of_atoms": 0.312, "formation_energy_eV_per_atom": -0.479, "structure_is_from": "the Materials Project"}, {"formula": "SrPdGa3", "space_group": "Cmcm", "share_of_atoms": 0.312, "formation_energy_eV_per_atom": -0.659, "structure_is_from": "the Materials Project"}], "energy_above_that_mixture_meV_per_atom": 37}, "notes_on_the_results": {"notes": ["The relaxed crystal is itself among the listed phases, one from Alexandria.", "No moments survive from a start with parallel spins."]}, "run_times": {"relaxation_and_ground_state": ["The learned potential PET-MAD, first guess at the structure, which DFT may not use (8 atoms): 15 s on 4 vCPUs (AMD EPYC).", "r²SCAN single point, 4 runs (8 atoms): from 5 s (72 k-points, spin-polarised) to 12 s (288 k-points, light settings) on 4 vCPUs, summing to 39 s.", "r²SCAN relaxation, 2 runs (8 atoms, 4 steps): 26 s (288 k-points) and 28 s (576 k-points) on 4 vCPUs (Intel Xeon).", "r²SCAN single point with band energies (8 atoms, 288 k-points, bands at 244 k-points): 83 s on 4 vCPUs (Intel Xeon Platinum 8488C).", "Together these used 13 vCPU-minutes."]}}